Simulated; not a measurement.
{"formula": "MnInO3", "space_group": "P6_3/mmc", "property": "vacancy", "of": {"defect": "O vacancy", "charge": 0}, "method": {"name": "r²SCAN+U (U = 1.7 eV on Mn) supercell, relaxed in a fixed cell", "program": "dft", "known_error": ""}, "notes": ["Only the neutral defect was calculated, though in a crystal with a gap a charged one may cost less.", "An element's sites are numbered in the order in which the structure lists them.", "The remaining notes are on the crystal's structure and ground state.", "Another structure of this formula, one from the Materials Project in space group P6_3cm, lies 6 meV per atom below the crystal.", "A real form can lie above another if it is made at high pressure or temperature. DFT can also misrank two forms, as r²SCAN puts rutile above anatase, and hcp Co above bcc.", "In our tests on oxides, the gap in r²SCAN with a U missed measured ones by 0.5 eV on average, and was about as often too wide as too narrow.", "r²SCAN+U can choose the wrong magnetic order, or give one to a crystal that really has none."], "caution": "The crystal's structure or ground state is in some doubt; see the notes after the results.", "values": {"formation_energy_with_its_atom_put_in_its_element_eV": null, "element_as": null, "change_of_net_moment_muB": null}, "structure": {"cell": {"a": 3.403, "c": 11.599}, "sites": [["Mn", "2c", "1/3", "2/3", 0.25], ["In", "2a", 0, 0, 0], ["O", "2b", 0, 0, 0.25], ["O", "4f", "1/3", "2/3", 0.0852]], "relaxed_in": "r²SCAN+U (U = 1.7 eV on Mn)", "starting_structure": "a calculated one from the Materials Project"}, "ground_state": {"method": "r²SCAN+U", "program": "dft", "energy_above_hull_meV_per_atom": 7, "magnetic_order": "antiferromagnetic", "kind_of_order_is_decided_in_this_method": false}, "notes_on_the_results": {"notes": ["Its energy isn't settled. The crystal itself has a lower form, into which the defect lets it relax. With the atom put back, the supercell of 120 atoms relaxes to 6 meV per atom under the crystal, or 0.76 eV in all. There O has moved furthest, by 0.29 Å, and to within 0.1 Å the space group is P6_3cm. In a supercell of 120 atoms that repeats every 11.7 Å, the calculation gave 3.76 eV for the vacancy on O2, against O₂'s fitted energy. The vacancy is set against the supercell relaxed without it, which lies 0.76 eV under the undistorted crystal. A lone vacancy's energy in this crystal may be very different, so nothing here counts as a value. A learned potential (PET-OMat) finds the crystal itself ready to distort, as DFT does, so DFT started from the undistorted crystal. Other minima weren't looked for, and one may be lower.", "The remaining notes are on the crystal's structure and ground state.", "The magnetic order is undecided, since the states that were compared may fill their orbitals differently.", "In rougher runs, whose k-points may differ, another magnetic order lies only 1.0 meV per Mn below the one that is given, and has a gap in r²SCAN+U that is about 0.4 eV wider.", "In its magnetic order, a distortion strains the crystal by up to 0.6%, which is averaged out in the structure that is given."]}, "run_times": {"this_property": ["The learned potential PET-OMat, relaxations of a supercell with a vacancy (119 atoms, 2 defect positions): 90 s on 16 vCPUs (AMD EPYC).", "r²SCAN+U relaxation in a fixed cell, 7 runs (2×2×2 k-mesh, spin-polarised): from 94 s (119 atoms, 7 steps) to 8.9 min (119 atoms, 16 steps) on 16 vCPUs (AMD EPYC), summing to 33 min.", "r²SCAN+U single point (20 atoms, 48 k-points, spin-polarised): 21 s on 4 vCPUs (AMD EPYC).", "r²SCAN+U single point, 3 runs (spin-polarised): from 17 s (20 atoms, 192 k-points) to 8.0 min (120 atoms, 32 k-points) on 16 vCPUs (AMD EPYC), summing to 16 min.", "Together these used 14 vCPU-hours.", "Its runs, timed or not, include those on the perfect crystal, but not any shared ones behind its element's energy."]}}